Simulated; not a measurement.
{"formula": "SrPd3Au2", "space_group": "P6/mmm", "property": "relaxed structure and formation energy", "method": {"name": "r²SCAN", "program": "dft", "known_error": "On alloys and other crystals with few anions or none in our tests, it missed measured formation enthalpies by 0.05 eV per atom and volumes by 1.5% on average. Its competing phases and elements may have used any of our builds. Put on one zero, their energies agreed within 0.13 meV per atom in nine of ten, but about one magnetic run in fifty ended in another state."}, "notes": ["A learned potential took the relaxation's first steps, and DFT finished it. No distortion of lower symmetry was looked for, except any that an order of spins or orbitals brings, so the crystal may be unstable against one.", "The values with spin–orbit coupling rest on a further run, with no atom moved. All the others leave it out.", "The hull is built from a list of measured and predicted phases of these elements, in the same method. Most of those were relaxed by a learned potential and then loosely by DFT, which in a few left the potential's cell as it was.", "In our tests the cohesive energies of 22 transition metals missed by 0.4 eV per atom on average, and a compound carries its elements' errors in proportion.", "The states at the Fermi level are averaged over about 0.1 eV.", "The formation energy is relative to fcc Sr (ferromagnetic in r²SCAN, unlike the real metal; the moments lower that metal by about 8 meV per Sr atom), fcc Pd (ferromagnetic in r²SCAN, unlike the real metal; the moments lower that metal by about 10 meV per Pd atom) and fcc Au.", "Our list of phases has no other structure of this formula, so none was compared."], "values": {"formation_energy_eV_per_atom": -0.519, "energy_above_hull_meV_per_atom": 0, "cohesive_energy_eV_per_atom": 4.01, "band_gap_eV": 0.0, "states_at_fermi_level_per_eV_per_atom": 0.46, "unenhanced_sommerfeld_coefficient_mJ_per_K2_per_mol_of_atoms": 1.09, "density_g_per_cm3": 11.27, "volume_Å3_per_atom": 19.66, "magnetic_order": "none", "formation_energy_with_spin_orbit_eV_per_atom": -0.519, "band_gap_with_spin_orbit_eV": 0.0, "states_at_fermi_level_with_spin_orbit_per_eV_per_atom": 0.5, "dimensions_of_bonding": 3, "is_polar": false, "nearest_neighbours_Å": {"Pd–Au": 2.75, "Sr–Au": 3.19}, "neighbours": {"Sr": "6 Au at 3.19 Å and 12 Pd at 3.55 Å", "Pd": "4 Au at 2.75 Å, 4 Pd at 2.76 Å and 4 Sr at 3.55 Å [icosahedron]", "Au": "6 Pd at 2.75 Å, 3 Au at 3.19 Å and 3 Sr at 3.19 Å"}, "lowest_mixture_of_other_formulas": [{"formula": "Sr2Pd5Au5", "space_group": "Pmmm", "share_of_atoms": 0.8, "formation_energy_eV_per_atom": -0.541, "structure_is_from": "Alexandria"}, {"formula": "SrPd5", "space_group": "P6/mmm", "share_of_atoms": 0.2, "formation_energy_eV_per_atom": -0.382, "structure_is_from": "the Materials Project"}], "energy_above_that_mixture_meV_per_atom": -10}, "structure": {"cell": {"a": 5.518, "c": 4.474}, "sites": [["Sr", "1a", 0, 0, 0], ["Pd", "3g", 0.5, 0, 0.5], ["Au", "2c", "1/3", "2/3", 0]], "relaxed_in": "r²SCAN", "before_relaxation": {"source": "a calculated one from the Open Quantum Materials Database", "space_group": "P6/mmm", "cell": {"a": 5.55, "c": 4.527}, "sites": [["Sr", "1a", 0, 0, 0], ["Pd", "3g", 0.5, 0, 0.5], ["Au", "2c", "1/3", "2/3", 0]]}}, "notes_on_the_results": {"notes": ["The relaxed crystal is itself among the listed phases, one from OQMD.", "No lower state came from starting with parallel spins."]}, "run_times": {"relaxation_and_ground_state": ["The learned potential PET-MAD, first guess at the structure, which DFT may not use (6 atoms): 11 s on 4 vCPUs (Intel Xeon).", "r²SCAN single point, 5 runs (6 atoms): from 6 s (392 k-points, light settings) to 11 s (392 k-points, spin-polarised, light settings) on 4 vCPUs (AMD EPYC), summing to 45 s.", "r²SCAN relaxation (6 atoms, 441 k-points, 4 steps): 12 s on 4 vCPUs (AMD EPYC).", "r²SCAN single point with band energies (6 atoms, 441 k-points, bands at 166 k-points): 10 s on 4 vCPUs (AMD EPYC).", "r²SCAN single point with density of states (6 atoms, 189 k-points, 1,512-point k-mesh for the density of states): 11 s on 4 vCPUs (AMD EPYC).", "r²SCAN+SOC single point with density of states (6 atoms, 189 k-points, 1,512-point k-mesh for the density of states): 14 s on 16 vCPUs (AMD EPYC).", "Together these used 9.7 vCPU-minutes."]}}